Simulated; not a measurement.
{"formula": "SrNiGe2", "space_group": "Cmcm", "property": "phonon-limited electrical resistivity", "method": {"name": "Harmonic phonons and their coupling to the electrons by linear response in r²SCAN, without spin–orbit coupling, and then the Boltzmann equation, whose result our own script scales to the converged plasma energy", "program": "dft", "known_error": "In our tests it gave 0.35 to 1.6 times the measured resistivities of 37 compounds, and typically 0.85 times."}, "notes": ["The mesh of phonons stands for a supercell 13 Å wide. The electrons' smearing of 0.4 eV, with which the phonons were calculated, can hide a weak charge-density wave. For the sums over the Fermi surface, the phonons and their coupling were interpolated onto a much denser mesh.", "The resistivity that is given without an axis is the inverse of the conductivity's mean over directions, the mean free path is a mean too, and the plasma energy a root mean square.", "In our tests on 20 superconductors, λ in r²SCAN was typically 1.5 times the value inferred from experiment."], "caution": "Some of these results are doubtful; see the notes after them.", "structure": {"cell": {"a": 4.402, "b": 17.165, "c": 4.179}, "sites": [["Sr", "4c", 0, 0.1077, 0.25], ["Ni", "4c", 0, 0.3178, 0.25], ["Ge", "4c", 0, 0.4565, 0.25], ["Ge", "4c", 0, 0.7493, 0.25]], "relaxed_in": "r²SCAN", "starting_structure": "a calculated one from the Materials Project"}, "values": {"resistivity_300K_microohm_cm": 27, "resistivity_by_axis_300K_microohm_cm": {"a": 26, "b": 51, "c": 19}, "resistivity_rise_300K_percent_per_K": 0.35, "resistivity_77K_microohm_cm": 4.8, "resistivity_of_8nm_wire_along_best_of_three_axes_300K_microohm_cm": 30, "current_weighted_mean_free_path_300K_nm": 5.4, "drude_lifetime_300K_fs": 8.7, "electronic_thermal_conductivity_by_wiedemann_franz_300K_W_per_m_K": 27, "plasma_energy_eV": 4.5, "plasma_energy_by_axis_eV": {"a": 4.6, "b": 3.3, "c": 5.4}, "root_mean_square_fermi_speed_1e6_m_per_s": 0.54, "states_of_both_spins_at_fermi_level_per_eV_per_atom": 0.54, "electron_phonon_coupling_lambda": 0.47, "transport_electron_phonon_coupling": 0.51, "phonon_energy_below_which_half_of_the_transport_coupling_lies_meV": 14, "phonon_energy_below_which_half_of_the_resistivity_at_77K_lies_meV": 12}, "ground_state": {"method": "r²SCAN", "program": "dft", "energy_above_hull_meV_per_atom": 0, "magnetic_order": "none"}, "notes_on_the_results": {"notes": ["The density of states is averaged over much less than 0.1 eV, and a mean over that range differs from it.", "In μΩ cm, the resistivity is 1207 times the transport coupling, λ_tr, over the square of the plasma energy in eV, times 0.97 for how fully 300 K excites the phonons, and times 0.94 for the rest: the current favours the states that scatter least, and the bands change within kT of the Fermi level. The rise with temperature and the value at 77 K are by Ziman's formula, which at 77 K lay 10 to 80% above the full Boltzmann equation in our tests.", "The wire is a square one along c, the best of three directions at right angles, whose walls scatter every electron diffusely. Wires in other directions may differ: in our two tests on cubic metals, they gave up to 7% more in NiAl, and about twice as much in ReO₃.", "The mean free path isn't scaled to the converged plasma energy, and its convergence with the mesh for the Fermi surface wasn't checked. With an eighth of the points on the mesh for the Fermi surface, the resistivity comes out 2% lower, and changes by up to 4% along single directions, and the wire's differs by 1%. The full mesh's density of states is within 3% of the converged one. The phonons' own mesh wasn't refined. The phonons were calculated directly at none of the wavevectors that would double the primitive cell, so an instability there could be missed."]}, "run_times": {"this_property": ["r²SCAN single point, 2 runs (8 atoms): 6 s (64 k-points) and 16 s (576 k-points) on 4 vCPUs (AMD EPYC).", "r²SCAN relaxation (8 atoms, 280 k-points, 2 steps): 8 s on 16 vCPUs (AMD EPYC).", "r²SCAN DFPT electron–phonon coupling with its ground state, Boltzmann resistivity and Eliashberg equations (8 atoms, 405 k-points, 15-point q-mesh, 7,680-point fine k- and q-mesh): 2.7 h on 60 vCPUs (Intel Xeon).", "Together these used 160 vCPU-hours."]}}